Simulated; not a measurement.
{"formula": "PuSbTe", "space_group": "P4/nmm", "property": "plasma frequency and Fermi velocity", "method": {"name": "r²SCAN+rVV10", "program": "The DFT code and BoltzTraP2 26.3.1", "known_error": "In our tests on 28 metals, its plasma frequencies missed the measured ones by 13% in the median and were mostly too high, most of all in the magnets Fe and FeSn, at 1.7 and 2.6 times the measured."}, "notes": ["The sums over the Fermi surface are at 300 K, without spin–orbit coupling. The plasma frequency is Drude's, unscreened. All electrons are taken to have one mean free path λ, which isn't calculated. Correlations that make electrons heavier are left out.", "In reality an actinide's 5f bands are much changed by spin–orbit coupling and by correlation, which are left out, so these figures are only a rough guide wherever those bands reach the Fermi level.", "These are the figures of the magnetic order that is given, and can change much with that order.", "The remaining notes are on the crystal's structure and ground state.", "A partly filled 5f shell has several states in r²SCAN, and a calculation can end in one that is up to 0.1 eV per atom above the lowest, with another gap and another ranking of the magnetic orders. In our tests, r²SCAN's volumes for metals with moments on plutonium ran from 6% too small to 10% too large.", "The ground state's moments on plutonium are the spins alone, without the orbital moments that spin–orbit coupling brings. The real moments on plutonium, and their order, may be quite different, and in many such metals they vanish.", "DFT can miss strong correlation in the 5f bands of plutonium, so the real states at the Fermi level may be quite different.", "r²SCAN+rVV10 can give a metal moments that are too large, or that the real one lacks, and can choose the wrong order."], "caution": "Some of these results are doubtful; see the notes after them.", "values": {"plasma_frequency_eV": 1.86, "rms_fermi_velocity_1e5_m_per_s": 5.46, "resistivity_times_mean_free_path_1e-16_ohm_m2": 89.6, "lowest_plasma_frequency_eV": 0.52, "highest_plasma_frequency_eV": 2.25, "resistivity_times_mean_free_path_along_best_axis_1e-16_ohm_m2": 62.4, "resistivity_times_mean_free_path_along_worst_axis_1e-16_ohm_m2": 693}, "structure": {"origin_choice": 2, "cell": {"a": 4.324, "c": 9.202}, "sites": [["Pu", "2c", 0.25, 0.25, 0.2778], ["Sb", "2a", 0.75, 0.25, 0], ["Te", "2c", 0.25, 0.25, 0.6337]], "relaxed_in": "r²SCAN+rVV10", "starting_structure": "a calculated one from the Materials Project"}, "ground_state": {"method": "r²SCAN+rVV10", "program": "dft", "energy_above_hull_meV_per_atom": 0, "magnetic_order": "antiferromagnetic"}, "notes_on_the_results": {"notes": ["The plasma frequency is 2.25 eV in the ab plane and 0.52 along c, with a root mean square of 1.86. On their own k-mesh, these sums have 0.13 states per eV and atom at the Fermi level.", "The resistivity times λ is 62.4 × 10⁻¹⁶ Ω m² in the ab plane and 693 along c, with a harmonic mean of 89.6.", "A check of the slopes at some points suggests that the interpolation makes the plasma frequency about 5% too low."]}, "run_times": {"this_property": ["r²SCAN+rVV10 single point with band energies, 59 runs (12 atoms, 256 k-points, spin-polarised): from 34 s (bands at 40 k-points) to 6.2 min (bands at 563 k-points) on 16 vCPUs (AMD EPYC), summing to 3.5 h.", "BoltzTraP2, band interpolation and Boltzmann transport, 6 runs (12 atoms): from 4 s (22 bands, 40 irreducible k-points) to 62 s (22 bands, 2,736 irreducible k-points) on 4 vCPUs, summing to 1.7 min.", "BoltzTraP2, band interpolation and Boltzmann transport, 2 runs (12 atoms, 22 bands): 4.4 min (7,436 irreducible k-points) and 30 min (15,176 irreducible k-points) on 32 vCPUs (Intel Xeon).", "Together these used 75 vCPU-hours."]}}